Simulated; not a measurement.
{"formula": "Li2YPaSe4", "space_group": "P2/m", "property": "relaxed structure and formation energy", "method": {"name": "r²SCAN", "program": "dft", "known_error": "On compounds of Pa to Cm in our tests, with or without rVV10, it missed over 50 measured formation enthalpies by 0.07 to 0.08 eV per atom and 147 volumes by 2.2% on average. Its competing phases and elements may have used any of our builds. Put on one zero, their energies agreed within 0.13 meV per atom in nine of ten, but about one magnetic run in fifty ended in another state."}, "notes": ["A learned potential took the relaxation's first steps, and DFT finished it. No distortion of lower symmetry was looked for, except any that an order of spins or orbitals brings, so the crystal may be unstable against one.", "The values with spin–orbit coupling rest on a further run, with no atom moved and the spins started along c. All the others leave it out. With Pa to Cm we haven't tested the coupling's effect on the formation energy against measurement, and it can differ much between functionals and between programs.", "The hull is built from a list of measured and predicted phases of these elements, in the same method. Most of those were relaxed by a learned potential and then loosely by DFT, which in a few left the potential's cell as it was.", "In our tests the cohesive energies of 22 transition metals missed by 0.4 eV per atom on average, and a compound carries its elements' errors in proportion.", "In our tests the cohesive energies of Th to Cm missed by up to 1 eV per atom.", "A label such as Li1 counts that element's sites, in the structure's order.", "Our list of phases has no other structure of this formula, so none was compared.", "Few compounds of Pa have been made, so a missing competing phase is likelier than usual.", "A partly filled 5f shell has several states in r²SCAN, and a calculation can end in one that is up to 0.1 eV per atom above the lowest, with another gap and another ranking of the magnetic orders.", "The moments on protactinium are the spins alone, without the orbital moment, which opposes the spin and is usually as large or larger. The real moments on protactinium, and their order, may be quite different, or they may vanish.", "Protactinium has no stable isotope, so this crystal is radioactive.", "r²SCAN can give a metal moments that are too large, or that the real one lacks, and can choose the wrong order."], "caution": "Some of these results are doubtful; see the notes after them.", "structure": {"cell": {"a": 6.987, "b": 4.011, "c": 7.108, "beta": 109.69}, "sites": [["Li", "1a", 0, 0, 0], ["Li", "1f", 0, 0.5, 0.5], ["Y", "1e", 0.5, 0.5, 0], ["Pa", "1g", 0.5, 0, 0.5], ["Se", "2m", 0.245, 0, 0.7494], ["Se", "2n", 0.2399, 0.5, 0.2394]], "relaxed_in": "r²SCAN", "before_relaxation": {"source": "a calculated one from the Alexandria database", "space_group": "P2/m", "cell": {"a": 6.986, "b": 4.005, "c": 7.036, "beta": 109.3}, "sites": [["Li", "1a", 0, 0, 0], ["Li", "1f", 0, 0.5, 0.5], ["Y", "1e", 0.5, 0.5, 0], ["Pa", "1g", 0.5, 0, 0.5], ["Se", "2m", 0.2426, 0, 0.7466], ["Se", "2n", 0.238, 0.5, 0.2436]]}}, "values": {"formation_energy_eV_per_atom": -1.709, "energy_above_hull_meV_per_atom": 38, "cohesive_energy_eV_per_atom": 4.68, "band_gap_eV": 0.0, "states_at_fermi_level_per_eV_per_atom": 0.21, "unenhanced_sommerfeld_coefficient_mJ_per_K2_per_mol_of_atoms": 0.5, "density_g_per_cm3": 5.75, "volume_Å3_per_atom": 23.45, "magnetic_order": "antiferromagnetic", "kind_of_order_is_decided_in_this_method": true, "net_moment_μB_per_formula_unit": 0.0, "formation_energy_with_spin_orbit_eV_per_atom": -1.705, "band_gap_with_spin_orbit_eV": 0.0, "states_at_fermi_level_with_spin_orbit_per_eV_per_atom": 0.22, "dimensions_of_bonding": 3, "is_polar": false, "nearest_neighbours_Å": {"Li–Se": 2.79, "Y–Se": 2.87, "Pa–Se": 2.91}, "neighbours": {"Li1": "6 Se (4 at 2.79 and 2 at 2.86 Å) [LiSe₆ octahedron]", "Li2": "6 Se (4 at 2.84 and 2 at 2.89 Å) [LiSe₆ octahedron]", "Y": "6 Se (4 at 2.87 and 2 at 2.88 Å) [YSe₆ octahedron]", "Pa": "6 Se at 2.91 Å [PaSe₆ octahedron]", "Se1": "3 Li (2 at 2.84 and 1 at 2.86 Å), 2 Y at 2.87 Å and 1 Pa at 2.91 Å", "Se2": "3 Li (2 at 2.79 and 1 at 2.89 Å), 1 Y at 2.88 Å and 2 Pa at 2.91 Å"}, "lowest_mixture_of_other_formulas": [{"formula": "LiYSe2", "space_group": "R-3m", "share_of_atoms": 0.5, "formation_energy_eV_per_atom": -1.961, "structure_is_from": "the Materials Project"}, {"formula": "Pa2Se3", "space_group": "Pnma", "share_of_atoms": 0.312, "formation_energy_eV_per_atom": -1.596, "structure_is_by_analogy": true}, {"formula": "Li2Se", "space_group": "Fm-3m", "share_of_atoms": 0.188, "formation_energy_eV_per_atom": -1.429, "structure_is_from": "the Materials Project"}], "energy_above_that_mixture_meV_per_atom": 38}, "notes_on_the_results": {"notes": ["The states at the Fermi level are averaged over about 0.1 eV. Its bands overlap so little that this average may be what gives it most of them, so they and the Sommerfeld coefficient are only rough.", "Through its 6 Se, Li1 shares edges with 6 Li, 4 Y and 2 Pa, and corners with 6 Pa. Through its 6 Se, Li2 shares edges with 6 Li, 2 Y and 4 Pa, and corners with 6 Y. Through its 6 Se, Y shares edges with 6 Li, 2 Y and 4 Pa, and corners with 6 Li. Through its 6 Se, Pa shares edges with 6 Li, 4 Y and 2 Pa, and corners with 6 Li.", "The formation energy is relative to bcc Li, hcp Y (ferromagnetic in r²SCAN, unlike the real metal; the moments lower that metal by about 40 meV per Y atom), tetragonal Pa and trigonal Se.", "In its magnetic order, a distortion shifts atoms by up to 0.02 Å, which is averaged out in the structure that is given.", "It has no gap, as the valence and conduction bands overlap, by at least 0.15 eV. r²SCAN puts the filled 5f levels of protactinium too high and the empty ones too low, which can close a gap.", "With spin–orbit coupling it has no gap, as the valence and conduction bands overlap by at least 0.16 eV. Without it there is none, as they overlap by at least 0.15 eV. The two overlaps come from different k-points, so a change in them needn't all be the coupling's."]}, "run_times": {"relaxation_and_ground_state": ["The learned potential PET-MAD, first guess at the structure, which DFT may not use (8 atoms): 15 s on 4 vCPUs (AMD EPYC).", "r²SCAN single point, 2 runs (8 atoms): 14 s (240 k-points, light settings) and 17 s (54 k-points, spin-polarised) on 4 vCPUs (Intel Xeon).", "r²SCAN single point, 22 runs (spin-polarised): from 10 s (8 atoms, 240 k-points, light settings) to 2.2 min (32 atoms, 120 k-points) on 16 vCPUs, summing to 15 min.", "r²SCAN relaxation, 2 runs (spin-polarised, 5 steps): 37 s (8 atoms, 240 k-points) and 4.1 min (32 atoms, 60 k-points) on 16 vCPUs (Intel Xeon).", "r²SCAN single point with band energies, 2 runs (32 atoms, 120 k-points, spin-polarised): 2.7 min (bands at 18 k-points) and 5.0 min (bands at 82 k-points) on 16 vCPUs (Intel Xeon).", "r²SCAN single point with density of states (32 atoms, 30 k-points, 240-point k-mesh for the density of states, spin-polarised): 1.8 min on 16 vCPUs (Intel Xeon).", "r²SCAN+SOC single point with density of states (32 atoms, 30 k-points, 240-point k-mesh for the density of states): 5.2 min on 16 vCPUs (Intel Xeon).", "r²SCAN+SOC single point with band energies (32 atoms, 30 k-points, bands at 15 k-points): 2.7 min on 16 vCPUs (Intel Xeon).", "Together these used 9.9 vCPU-hours."]}}